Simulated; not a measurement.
{"formula": "YBiFe2O6", "space_group": "R3", "property": "magnetocrystalline anisotropy and orbital moments", "method": {"name": "r²SCAN with spin–orbit coupling, in the projected form, by second variation, without the spins' canting", "program": "dft", "known_error": "On insulators with first-row d³ or high-spin d⁵ ions in our tests, it missed the measured anisotropy by up to 0.35 meV per magnetic atom. On eight of those in the DFT code, second variation missed by up to 0.13 meV, which was half of that crystal's measured value, and gave the wrong sign for one with a tiny anisotropy. r²SCAN has no unique form for spins that can tilt. On 60 random magnets with small cells, in the DFT code but with older PAW data and coarser k-meshes, the spin–orbit part in its multicollinear form, which we trust less, differed from the projected form's by a median of 21%, and had the other sign for 6."}, "notes": ["With so heavy an element, second variation can be a third off a self-consistent result.", "The anisotropy is for 0 K, and includes the dipolar energy. We haven't tested the orbital moments against measurements.", "The remaining notes are on the crystal's structure and ground state.", "In our tests on oxides, the gap in r²SCAN with a U missed measured ones by 0.5 eV on average, and was about as often too wide as too narrow.", "With spin–orbit coupling a gap in r²SCAN+U is usually too narrow, so it needn't be nearer the real one than the gap without.", "r²SCAN+U can choose the wrong magnetic order, or give one to a crystal that really has none."], "caution": "Some of these results are doubtful; see the notes after them.", "values": {"anisotropy_constant_MJ_per_m3": -0.15, "anisotropy_energy_meV_per_magnetic_atom": -0.058, "easy_plane_at_right_angles_to": "c", "direction_is_clear_of_the_known_error": false, "orbital_moments_μB": {"spins along c": {"Fe1": 0.018, "Fe2": 0.017}, "spins along a": {"Fe1": 0.018, "Fe2": 0.017}}}, "structure": {"cell": {"a": 5.507, "c": 13.753}, "sites": [["Y", "3a", 0, 0, 0], ["Bi", "3a", 0, 0, 0.5004], ["Fe", "3a", 0, 0, 0.224], ["Fe", "3a", 0, 0, 0.7265], ["O", "9b", 0.076, 0.3515, 0.292], ["O", "9b", 0.0971, 0.7487, 0.7939]], "relaxed_in": "r²SCAN+U (U = 2.5 eV on Fe)", "starting_structure": "a calculated one from the Open Quantum Materials Database"}, "ground_state": {"method": "r²SCAN+U", "program": "dft", "energy_above_hull_meV_per_atom": 41, "magnetic_order": "ferrimagnetic"}, "notes_on_the_results": {"notes": ["In the calculated order, spins are opposed in all of the Fe1–Fe2 pairs at 3.90 Å and in all at 3.94 Å. An element's sites are numbered as they come in the structure. The real crystal's pattern can be another.", "Spin–orbit coupling is added to the collinear state by second variation. In r²SCAN the spin moments within atomic spheres are Fe1 3.80, Fe2 −3.75, O1 0.04, O2 −0.05 μB. This calculation leaves out the U, so its moments and gap differ from the ground state's. Without spin–orbit coupling, and on a rough k-mesh, the gap is about 1.8 eV.", "The spins come out lying in the plane at right angles to c. Along c they cost 0.058 meV per magnetic atom more, so K = −0.154 MJ/m³, to within about 0.015 from the k-points and their smearing. In our tests on insulators semilocal functionals have missed by as much as this K, so which direction is easiest is in some doubt.", "In meV per magnetic atom, the energy along a less that along c is made of −0.052 from spin–orbit coupling in second variation and −0.006 from the dipolar fields between the atoms (without a sample's shape). Half the change in each element's spin–orbit energy is Y −0.006, Bi −0.023, Fe −0.031, O +0.007. That splits what two elements cause together equally between them, and would add up to the first part if second order were exact.", "Orbital moments are means over a site's atoms, projected on orthogonalised (Löwdin) atomic orbitals, in second variation, and positive where parallel to the atom's spin.", "The dipolar part is summed over the spin density of the run without spin–orbit coupling. It leaves out each atom's field on itself, taking an atom to be all the points that lie nearest to it. With touching spheres as the atoms, it would be −0.003 meV per magnetic atom, in place of −0.006.", "In its projected form, r²SCAN sees the spin density only along the direction that is being tested, so a tilt of the spins away from that direction has no exchange field. Symmetry lets the spins cant when they lie along some of these directions. The projected form leaves out the energy of that canting, which can exceed the whole anisotropy, and reverse its sign. Second variation in the multicollinear form, which includes canting but can also give an ion a false anisotropy, above all one of spin ½, would make the whole energy along a less that along c −0.097 meV per magnetic atom, in place of −0.058.", "The finest k-mesh has 512 points, with a smearing of 0.05 eV. The directions are compared by their free energies at that smearing. The PAW data and the cutoff, of 594 eV, are the defaults of the DFT code.", "The remaining notes are on the crystal's structure and ground state.", "Its opposed Fe moments are equal, as in an antiferromagnet, and it counts as ferrimagnetic only because no symmetry relates their sites."]}, "run_times": {"this_property": ["r²SCAN single point (10 atoms, 4×4×4 k-mesh, spin-polarised): 18 s on 4 vCPUs (Intel Xeon).", "NumPy and SciPy, dipolar sum over the spin density: 8 s on 4 vCPUs (Intel Xeon).", "r²SCAN single point with force-theorem magnetic anisotropy, continued from the converged state, 2 runs (10 atoms, 4×4×4 k-mesh, 8×8×8 k-mesh for the non-self-consistent bands, spin-polarised): 2.3 to 3.7 min each on 4 vCPUs (Intel Xeon).", "Together these used 26 vCPU-minutes."]}}